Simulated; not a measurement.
{"formula": "Zr8Mn", "space_group": "I4/mmm", "property": "magnetic ground state among collinear orders", "method": {"name": "r²SCAN", "program": "dft", "known_error": "On metals of V to Ni other than oxides and halides in our tests, it told rightly whether a magnet has a net moment or is an antiferromagnet in 82 of 96, made strong magnets' net moments 14% too large on average, and gave moments to 13 of 22 that have no magnetic order. Its competing phases and elements may have used any of our builds. Put on one zero, their energies agreed within 0.13 meV per atom in nine of ten, but about one magnetic run in fifty ended in another state."}, "notes": ["The moments are spins alone, and a site's is that within a sphere whose radius is about 0.4 of its atom's shortest bond.", "A label such as Zr1 counts that element's sites, in the structure's order.", "Moments that are too large can reverse the polarisation's sign, as they do in iron.", "In our tests r²SCAN made most magnetic metals' net moments too large, a few by over half. A weak moment can be several times too large, and even a large one may not be real."], "caution": "Some of these results are doubtful; see the notes after them.", "values": {"magnetic_order": "ferromagnetic", "kind_of_order_is_decided_in_this_method": true, "net_moment_μB_per_formula_unit": 3.6, "magnetisation_T": 0.21, "site_moments_μB": {"Zr1": -0.08, "Zr2": -0.03, "Mn": 4.16}, "spin_polarisation_at_fermi_level_percent": -4, "list_of_orders": [{"order": "parallel spins", "energy_meV_per_magnetic_atom": 0}, {"order": "spins opposed in none of the Mn–Mn pairs at 4.44 Å and 1/4 at 7.11 Å", "energy_meV_per_magnetic_atom": 23}, {"order": "spins opposed in none of the Mn–Mn pairs at 4.44 Å and half at 7.11 Å", "energy_meV_per_magnetic_atom": 31}, {"order": "spins opposed in none of the Mn–Mn pairs at 4.44 Å and all at 7.11 Å", "energy_meV_per_magnetic_atom": 50}, {"order": "spins opposed in all of the Mn–Mn pairs at 4.44 Å and half at 7.11 Å", "energy_meV_per_magnetic_atom": 69}]}, "structure": {"cell": {"a": 9.555, "c": 4.439}, "sites": [["Zr", "8h", 0.336, 0.336, 0], ["Zr", "8i", 0.3319, 0, 0], ["Mn", "2a", 0, 0, 0]], "relaxed_in": "r²SCAN", "starting_structure": "a calculated one from the Alexandria database"}, "ground_state": {"method": "r²SCAN", "program": "dft", "energy_above_hull_meV_per_atom": 92}, "notes_on_the_results": {"notes": ["By their coarse meshes of k-points, the list's energies can be several meV off.", "The polarisation is averaged over about 0.1 eV, and is negative since it favours the minority spin.", "This is the lowest state found from five collinear starts. The list's distances and energies, per Mn, are from rougher runs with fewer k-points, on the structure relaxed from parallel spins. With the two compared states relaxed and with the full k-points, the best other state of short period (spins opposed in none of the pairs at 4.44 Å and half at 7.11 Å) lies 27 meV per Mn higher. An order that turns over less often, as with two layers up and two down, or unevenly, as with one spin in four, lies closer to parallel spins, at +23 meV per Mn in the rougher runs, but isn't counted as the best other state."]}}